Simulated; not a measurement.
{"formula": "Ca5P8", "space_group": "C2/m", "property": "point defect", "of": {"defect": "Se on P's site", "site": ["P", "4i", 0.2784, 0, 0.7422]}, "method": {"name": "r²SCAN supercell at one k-point, searched from several starting structures in PBEsol, corrected for its size, and set against HSE06's band edges", "program": "VASP 6.6.1, with our DFT code for the band edges and the permittivity, and pydefect 0.10.1 for the correction", "known_error": "Twenty donors' levels were 0.15 eV from measured ones on average, but the seven deeper than 0.1 eV were 0.4 off and the worst 1.4; formation energies were 0.5 eV off for Schottky and Frenkel pairs, nearly all in halides, and a like calculation of neutral oxygen vacancies was 0.8 eV off."}, "notes": ["Only the nearest neighbours are listed, so longer bonds may be left out.", "The remaining notes are on the crystal's structure and ground state.", "The gap in r²SCAN is typically 20 to 30% too narrow, by our tests."], "caution": "Some of these results are doubtful; see the notes after them.", "values": {"host_band_gap_eV": 1.88, "stable_charges": null, "transition_levels": [{"charges": "+1/0", "above_valence_band_eV": null, "below_conduction_band_eV": null}, {"charges": "0/-1", "above_valence_band_eV": null, "below_conduction_band_eV": null}], "formation_energy_with_fermi_level_at_valence_band_top_eV": {"+1": 0.06, "0": null, "-1": 2.84}, "formation_energy_with_fermi_level_in_mid_gap_eV": null, "growth_for_these_energies": {"favours_the_defect": "most", "chemical_potentials_from_elements_at_0_K_eV": {"Se": -2.06, "P": -0.14}, "in_equilibrium_with": ["solid CaP₃ from the Materials Project", "solid CaSe from the Materials Project"]}, "unpaired_electrons": {"+1": 0, "0": 1, "-1": 0}}, "structure": {"cell": {"a": 6.911, "b": 11.901, "c": 7.487, "beta": 108.2}, "sites": [["Ca", "2a", 0, 0, 0], ["Ca", "4g", 0, 0.325, 0], ["Ca", "4h", 0, 0.1654, 0.5], ["P", "4i", 0.2784, 0, 0.7422], ["P", "4i", 0.4475, 0, 0.3366], ["P", "8j", 0.2315, 0.3476, 0.7401]], "relaxed_in": "r²SCAN", "starting_structure": "a calculated one from the Materials Project"}, "ground_state": {"method": "r²SCAN", "program": "our DFT code", "energy_above_hull_meV_per_atom": 0, "magnetic_order": "none"}, "notes_on_the_results": {"notes": ["Charges from +1 to −1 were calculated, in a supercell of 52 atoms whose images lie 10.9 Å apart. There, at one mean-value k-point, away from Γ, VASP relaxed eleven defect structures with PBEsol, and then, with r²SCAN, the best at each charge that the defect held. A relaxation stops, often at its first step in the second functional, once it is predicted to gain under 4 meV more in the first or 8 meV in the second, and that gain is counted. One that runs out of steps may have up to 50 meV left. The size correction (after Kumagai and Oba) uses a static permittivity of 13.9 to 18.7 by axis. Of three sites it is on the one that is lowest at a charge of +1, by 0.02 and 2.54 eV in PBEsol. Its other charges were started only there, and on another site its levels may differ.", "Aligned by the mean electrostatic potential, HSE06's valence-band top lies 0.32 eV below r²SCAN's, and its conduction-band bottom 0.15 eV above r²SCAN's, whose gap is 1.41 eV with the supercell's settings. Unless it is said below, a deep level stays put while those edges move, so its depth changes by that edge's shift.", "The charges' crossing (+1/−1) lies 1.39 eV above the valence-band top.", "At a charge of +1, it has 1 P at 2.34 Å, where P had 1 P at 2.15 Å. At a charge of −1, it has 5 Ca at 2.86 to 2.89 Å, where P had 1 P at 2.15 Å and 4 Ca at 2.94 Å (of which 1 P is now 3.77 Å away), and lies 0.3 Å off the site, and one P atom has moved 1.3 Å away from the defect's site. At a charge of 0 the defect has the localised electron. 31% of its orbital is on one P, with 24% on one Se and 15% in all on two more P nearby. The first P's 3 bonds to P, of 2.13 to 2.31 Å, change by between −0.02 and +0.01 Å, and its bond to Se, of 2.34 Å, lengthens by 0.47 Å.", "The following capture's numbers are only for information, and aren't settled, since the energy of one of its two charges isn't. At a charge of 0 the defect can capture a hole from the valence-band top, which frees 1.35 eV. The atoms then move, by 4.0 amu^½ Å in mass-weighted distance, and give 0.57 eV to phonons, so the emission peaks at 0.78 eV. Of that relaxation, 0.07 eV is the correction for the cell's size, mostly for the ions' polarisation beyond it. The motion and its forces are only those within the cell. By the forces that set off that motion, the phonons' mean energy is 22 meV, and so the Huang–Rhys factor is 26. That makes the band 0.26 eV wide at half its height in the cold, and 0.42 eV at 300 K. The two states' parabolas cross 0.27 eV up, which is the classical barrier to capture without light. Any error in HSE06's gap passes into these energies.", "At a charge of 0 the electron is loosely trapped. In our tests such ones came out up to 1.1 eV deeper than in HSE06, so that charge's energy and levels aren't settled. That charge may be the lowest in mid-gap, so the energy there isn't settled.", "These numbers aren't settled, and are only for information. The charges that came out stable are +1, 0 and −1. With the Fermi level at the valence-band top, the formation energy came out at 1.41 eV at a charge of 0. A localised carrier's energy is from an orbital of the distorted cell without it, and moves with its band edge from r²SCAN to HSE06. Counted from the valence-band top, the runs put the level (+1/0) at 1.35 eV and the level (0/−1) at 1.43 eV. In mid-gap the formation energy came out at 1.00 eV."]}, "run_times": {"this_property": ["Our DFT code, r²SCAN single point (13 atoms, 32 k-points): 10 s on 4 vCPUs (AMD EPYC).", "Our DFT code, HSE06 single point with band energies (13 atoms, 63 k-points, bands at 5 k-points): 3.4 min on 16 vCPUs (AMD EPYC).", "Our DFT code, r²SCAN single point with band energies (13 atoms, 63 k-points, bands at 4 k-points): 10 s on 4 vCPUs (AMD EPYC).", "Our DFT code, r²SCAN DFPT Γ-point phonons, permittivity and Born charges with their ground state (13 atoms, 84 k-points, further k-points of its own for the field's response): 61 s on 16 vCPUs (AMD EPYC).", "pydefect, finite-size charge corrections, 21 runs: 2 to 3 s each on 4 vCPUs, summing to 47 s.", "Its runs, timed or not, include those on the perfect crystal, and any on an element, but not those behind its hull of competing phases."]}}